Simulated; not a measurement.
{"formula": "NdAlO3", "space_group": "R-3c", "property": "Bader charges", "method": {"name": "r²SCAN, with Bader's analysis of the density", "program": "our DFT code", "known_error": "In our tests on ten compounds of lanthanides with 4f in the core, our DFT code's charge on the lanthanide was 0.03 to 0.08 e higher than VASP's, and no other element's differed by more."}, "notes": ["A Bader charge is not an oxidation state: in a salt it's usually smaller, and in an alloy it also counts how the atoms share the space.", "Our own script averages the atoms' charges, and gives any maximum of the density on a bond between two like atoms of a non-metal or metalloid to those atoms.", "The remaining notes are on the crystal's structure and ground state.", "Nd is calculated as trivalent, with its 4f electrons held in the core, so their moment and levels are left out. Its PAW file is pslibrary's, regenerated with an added f projector that was set by agreement with VASP.", "The gap in r²SCAN is usually too narrow, but the 4f levels that are left out, above all Pr's and Tb's, can really lie inside a wide gap, and make the real one narrower still."], "values": {"mean_charges_e": {"Nd": 2.2, "Al": 2.59, "O": -1.6}, "mean_basin_volumes_Å3": {"Nd": 15.1, "Al": 3.1, "O": 11.6}}, "structure": {"cell": {"a": 5.335, "c": 12.914}, "sites": [["Nd", "6a", 0, 0, 0.25], ["Al", "6b", 0, 0, 0], ["O", "18e", 0.4514, 0, 0.25]], "relaxed_in": "r²SCAN", "starting_structure": "a calculated one from the Materials Project"}, "ground_state": {"method": "r²SCAN", "program": "our DFT code", "energy_above_hull_meV_per_atom": 0, "magnetic_order_without_4f_moments": "none"}, "run_times": {"this_property": ["Our DFT code, r²SCAN single point with Bader charges (10 atoms, 7×7×7 k-mesh): 12 s on 4 vCPUs (AMD EPYC)."]}}